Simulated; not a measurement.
{"formula": "Na4PbSi2Se6", "space_group": "C2", "property": "relaxed structure and formation energy", "method": {"name": "r²SCAN+rVV10", "program": "our DFT code"}, "notes": ["A learned potential took the relaxation's first steps, and DFT finished it. No distortion of lower symmetry was looked for, except any that an order of spins or orbitals brings, so the crystal may be unstable against one.", "The values with spin–orbit coupling rest on a further run, with no atom moved. All the others leave it out. In our tests on six compounds, our DFT code and VASP differed by 0.01 eV per atom on average in the coupling's effect on the formation energy.", "The hull is built from a list of measured and predicted phases of these elements, in the same method. Most of those were relaxed by a learned potential and then loosely by DFT, which in a few left the potential's cell as it was.", "Without spin–orbit coupling, which lowers free atoms of Tl, Pb, Bi and Po, the cohesive energy is too high.", "A label such as Na1 counts that element's sites, in the structure's order.", "The formation energy is relative to bcc Na, fcc Pb, diamond Si and trigonal Se.", "Our list of phases has no other structure of this formula, so none was compared.", "The relaxed crystal is itself among the listed phases, one from the Materials Project.", "The gap in r²SCAN+rVV10 is typically 20 to 30% too narrow, by our tests.", "With spin–orbit coupling a gap in r²SCAN+rVV10 is usually too narrow, so it needn't be nearer the real one than the gap without."], "structure": {"cell": {"a": 7.034, "b": 12.147, "c": 7.873, "beta": 107.39}, "sites": [["Na", "2a", 0, 0, 0], ["Na", "2a", 0, 0.3206, 0], ["Na", "2a", 0, 0.6498, 0], ["Na", "2b", 0, 0.4893, 0.5], ["Pb", "2b", 0, 0.1585, 0.5], ["Si", "4c", 0.0503, 0.8239, 0.6551], ["Se", "4c", 0.2263, 0.8261, 0.2512], ["Se", "4c", 0.2326, 0.6673, 0.747], ["Se", "4c", 0.2408, 0.9771, 0.7492]], "relaxed_in": "r²SCAN+rVV10", "before_relaxation": {"source": "a calculated one from the Materials Project", "space_group": "C2", "cell": {"a": 7.145, "b": 12.347, "c": 8.035, "beta": 107.33}, "sites": [["Na", "2a", 0, 0, 0], ["Na", "2a", 0, 0.3247, 0], ["Na", "2a", 0, 0.6499, 0], ["Na", "2b", 0, 0.4898, 0.5], ["Pb", "2b", 0, 0.1602, 0.5], ["Si", "4c", 0.0499, 0.8249, 0.6534], ["Se", "4c", 0.2248, 0.825, 0.2537], ["Se", "4c", 0.235, 0.6711, 0.7463], ["Se", "4c", 0.2355, 0.9785, 0.7466]]}}, "values": {"formation_energy_eV_per_atom": -1.007, "energy_above_hull_meV_per_atom": 0, "cohesive_energy_eV_per_atom": 3.58, "band_gap_eV": 2.37, "gap_is_direct": false, "least_direct_gap_eV": 2.47, "density_g_per_cm3": 4.29, "volume_Å3_per_atom": 24.69, "magnetic_order": "none", "formation_energy_with_spin_orbit_eV_per_atom": -0.989, "band_gap_with_spin_orbit_eV": 1.94, "least_direct_gap_with_spin_orbit_eV": 2.23, "dimensions_of_bonding": 3, "is_polar": true, "nearest_neighbours_Å": {"Si–Se": 2.28, "Na–Se": 2.94, "Pb–Se": 3.07}, "neighbours": {"Na1, Na2 and Na3": "6 Se at 2.94 to 3.15 Å [NaSe₆ octahedron, angles 78 to 102°]", "Na4": "6 Se (4 at 3.04 and 2 at 3.06 Å) [NaSe₆ octahedron, angles 86 to 98°]", "Pb": "6 Se (2 at 3.07, 2 at 3.09 and 2 at 3.10 Å) [PbSe₆ octahedron, angles 87 to 97°]", "Si": "3 Se (2 at 2.28 and 1 at 2.29 Å) and 1 Si at 2.33 Å [SiSe₃, with angles of 111°]", "Se1, Se2 and Se3": "1 Si at 2.28 to 2.29 Å, 4 Na at 2.94 to 3.15 Å and 1 Pb at 3.07 to 3.10 Å"}, "shortest_distances_of_other_pairs_Å": {"Na–Si": 3.5, "Na–Na": 3.89}, "lowest_mixture_of_other_formulas": [{"formula": "Na4Si2Se5", "space_group": "P-1", "share_of_atoms": 0.846, "formation_energy_eV_per_atom": -1.047, "structure_is_by_analogy": true}, {"formula": "PbSe", "space_group": "Fm-3m", "share_of_atoms": 0.154, "formation_energy_eV_per_atom": -0.669, "structure_is_from": "the Materials Project"}], "energy_above_that_mixture_meV_per_atom": -18}, "measured": ["Measured on Na8Pb2(Si2Se6)2 (monoclinic): density 4.19 g/cm³ (single crystal, calculated from X-ray cell)."], "notes_on_the_results": {"notes": ["Through their 6 Se, Na1 to Na3 each share edges with 8 Na, 2 Pb and 2 Si, and corners with 2 Na (Na–Se–Na 172 to 173°), 2 Pb and 2 Si. Through its 6 Se, Na4 shares edges with 6 Na and 3 Pb, and corners with 6 Na (Na–Se–Na 172 to 173°) and 6 Si. Through its 6 Se, Pb shares edges with 9 Na, and corners with 6 Na and 6 Si. Through its 3 Se, Si shares edges with 3 Na, and corners with 6 Na and 3 Pb.", "No moments survive from a start with parallel spins.", "The band gap is indirect, from a point near k = (0.11, 0.2, 0.44) to a point near k = (0.32, 1, −0.19). The least direct gap lies at the zone-boundary point k = (0, 0, 0.5). Here k is in the reciprocal axes of the conventional cell."], "on_the_method": {"known_error": "On compounds with a large volume per atom in our tests, it missed measured formation enthalpies by 0.06 eV per atom and volumes by 1.7% on average. Its competing phases and elements may have used any of our builds. Put on one zero, their energies agreed within 0.13 meV per atom in nine of ten, but about one magnetic run in fifty ended in another state."}}, "run_times": {"relaxation_and_ground_state": ["The learned potential PET-MAD, first guess at the structure, which DFT may not use (13 atoms): 9 s on 4 vCPUs (AMD EPYC).", "Our DFT code, r²SCAN+rVV10 single point, 2 runs (13 atoms): 11 s (3×3×3 k-mesh) and 18 s (30 k-points, spin-polarised) on 4 vCPUs.", "Our DFT code, r²SCAN+rVV10 single point (13 atoms, 135 k-points): 13 s on 16 vCPUs (AMD EPYC).", "Our DFT code, r²SCAN+rVV10 relaxation (13 atoms, 30 k-points, 6 steps): 11 s on 16 vCPUs (AMD EPYC).", "Our DFT code, r²SCAN+rVV10 single point with band energies, 2 runs (13 atoms, 30 k-points): 9 s (bands at 58 k-points) and 16 s (bands at 78 k-points) on 16 vCPUs.", "Our DFT code, r²SCAN+rVV10 single point with band energies (13 atoms, 30 k-points, bands at 10 k-points): 19 s on 4 vCPUs (Intel Xeon).", "Our DFT code, r²SCAN+rVV10+SOC single point with band energies, 2 runs (13 atoms, 3×3×3 k-mesh): 16 s (bands at 13 k-points) and 20 s (with a search for the band edges over many further k-points) on 16 vCPUs.", "Together these used 26 vCPU-minutes."]}}